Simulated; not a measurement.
{"formula": "RhIrCu", "space_group": "P4/nmm", "property": "orbital make-up of the electronic states", "method": {"name": "r²SCAN, with Löwdin's projections of the states", "program": "our DFT code", "known_error": "In our tests on 61 crystals, our DFT code and VASP agreed within 0.05 eV on a centre and 1 point on a share nine times in ten, but another choice of orbitals often changes a share by 10 to 60% of itself, and typically moves a centre by 0.1 eV, or by 0.3 for an early metal's d and 0.7 for a metal's p."}, "notes": ["Our DFT code projects the states on free atoms' orbitals, made orthogonal by Löwdin's method, and our own script averages over energy, so counts and shares are approximate.", "A shell's centre is the mean energy of the middle 80% of its filled states, over all its element's atoms, and its marks are the means around their 10% and 90% points. Its count includes its share of the bonds, so a formally empty shell has one too.", "Energies are from the Fermi level, and states are counted down to −12 eV. A shell may have gaps between its marks, so its centre is a mean and needn't be a level. Weight in a distant band can pull a mark far out, and the centre too.", "Densities of states are of both spins, and are converged to about 5%, except beside narrow peaks and in dips. Those at the Fermi level are averaged over about 0.1 eV, so beside a steep edge they take in its tail.", "The rest of the states lies in shells that aren't named, such as most elements' outer s, or in no orbital, as between the atoms. Most metals' empty p shells aren't projected on, so their neighbours' counts and shares take in part of that weight.", "These states are calculated without spin–orbit coupling, which would split Ir 5d."], "structure": {"origin_choice": 2, "cell": {"a": 2.709, "c": 10.774}, "sites": [["Rh", "2c", 0.25, 0.25, 0.2378], ["Ir", "2c", 0.25, 0.25, 0.5887], ["Cu", "2c", 0.25, 0.25, 0.9273]], "relaxed_in": "r²SCAN", "starting_structure": "a calculated one from the Alexandria database"}, "values": {"filled_shells": {"Rh 4d": {"electrons_per_atom": 8.3, "centre_eV": -2.86, "lower_mark_eV": -5.5, "upper_mark_eV": -0.5}, "Ir 5d": {"electrons_per_atom": 7.8, "centre_eV": -3.91, "lower_mark_eV": -6.7, "upper_mark_eV": -0.9}, "Cu 3d": {"electrons_per_atom": 9.7, "centre_eV": -2.69, "lower_mark_eV": -4.2, "upper_mark_eV": -1.3}}, "states_at_the_fermi_level_per_eV_per_atom": 0.85, "mean_states_per_eV_per_atom_in_ranges_from_the_fermi_level": {"−1.5 to 0 eV": 1.17, "−0.3 to 0 eV": 0.98, "0 to 0.3 eV": 0.75, "0 to 1.5 eV": 0.72}, "shares_at_the_fermi_level_percent": {"Rh 4d": 47, "Ir 5d": 34, "Cu 3d": 9, "the rest": 10}, "states_at_the_fermi_level_per_eV_per_atom_of_its_element": {"Rh 4d": 1.18, "Ir 5d": 0.86, "Cu 3d": 0.24}}, "ground_state": {"method": "r²SCAN", "program": "our DFT code", "energy_above_hull_meV_per_atom": 20, "magnetic_order": "none"}, "notes_on_the_results": {"notes": ["Within 1.5 eV of the Fermi level the density of states, per eV and atom and averaged over about 0.1 eV, is highest (1.66) at the lower end of that range. Within 1.5 eV of the Fermi level it is lowest (0.34) at the upper end of that range."]}, "run_times": {"this_property": ["Our DFT code, r²SCAN single point with density of states (6 atoms, 676 k-points, 3,456-point k-mesh for the density of states): 37 s on 4 vCPUs (AMD EPYC)."]}}